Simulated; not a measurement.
{"formula": "Ag2Ga2Se3S", "space_group": "C2", "property": "point defect", "of": {"defect": "S vacancy"}, "method": {"name": "r²SCAN supercell at one k-point, searched from several starting structures in PBEsol, corrected for its size, and set against HSE06's band edges", "program": "VASP 6.6.1, with our DFT code for the band edges and the permittivity, and pydefect 0.10.1 for the correction", "known_error": "Seven anion vacancies' levels were 0.6 eV from measured ones on average; formation energies were 0.5 eV off for Schottky and Frenkel pairs, nearly all in halides, and a like calculation of neutral oxygen vacancies was 0.8 eV off."}, "notes": ["Charges from +2 to −2 were calculated, in a supercell of 48 atoms whose images lie 10.9 Å apart. There, at one mean-value k-point, away from Γ, VASP relaxed 13 defect structures with PBEsol, and then, with r²SCAN, the best at each charge that the defect held. A relaxation stops, often at its first step in the second functional, once it is predicted to gain under 4 meV more in the first or 8 meV in the second, and that gain is counted. One that runs out of steps may have up to 50 meV left. The size correction (after Kumagai and Oba) uses a static permittivity of 10.1 to 10.4 by axis.", "The remaining notes are on the crystal's structure and ground state.", "r²SCAN puts Cu's and Ag's filled d levels too high, so such a compound's gap is typically 0.6 to 1.1 eV too narrow, and can close."], "caution": "Some of these results are doubtful; see the notes after them.", "structure": {"cell": {"a": 12.29, "b": 6.011, "c": 5.883, "beta": 118.43}, "sites": [["Ag", "4c", 0.1139, 0, 0.8276], ["Ga", "4c", 0.1246, 0.4961, 0.3764], ["Se", "2a", 0, 0.7206, 0], ["Se", "4c", 0.2429, 0.2359, 0.2699], ["S", "2b", 0, 0.3002, 0.5]], "relaxed_in": "r²SCAN", "starting_structure": "a calculated one from the Materials Project"}, "values": {"host_band_gap_eV": 1.64, "stable_charges": [2, 0, -1], "transition_levels": [{"charges": "+2/0", "above_valence_band_eV": 0.52, "below_conduction_band_eV": 1.12}, {"charges": "0/-1", "above_valence_band_eV": 1.44, "below_conduction_band_eV": 0.21}], "formation_energy_with_fermi_level_at_valence_band_top_eV": {"+2": 0.34, "+1": 1.8, "0": 1.38, "-1": 2.82, "-2": 4.54}, "formation_energy_with_fermi_level_in_mid_gap_eV": 1.38, "growth_for_these_energies": {"favours_the_defect": "most", "chemical_potentials_from_elements_at_0_K_eV": {"S": -0.96}, "in_equilibrium_with": ["elemental Ag", "solid AgGaSe₂ from the Materials Project", "solid GaSe from the Materials Project"]}, "opposite_growth": {"chemical_potentials_from_elements_at_0_K_eV": {"S": -0.18}, "in_equilibrium_with": ["elemental Se", "solid AgGaS₂ from the Materials Project"], "adds_to_formation_energy_eV": 0.78}, "unpaired_electrons": {"+2": 0, "0": 0, "-1": 1}, "capture_of_a_carrier": {"charge_before": -1, "captures": "hole", "zero_phonon_line_eV": 1.44, "relaxation_energy_eV": 0.23, "mean_phonon_energy_meV": 18, "huang_rhys_factor": 12.7, "classical_barrier_to_nonradiative_capture_eV": 1.56, "emission_peak_if_radiative_eV": 1.21, "emission_width_at_300_K_eV": 0.26}}, "ground_state": {"method": "r²SCAN", "program": "our DFT code", "energy_above_hull_meV_per_atom": 2, "magnetic_order": "none"}, "notes_on_the_results": {"notes": ["Aligned by the mean electrostatic potential, HSE06's valence-band top lies 0.39 eV below r²SCAN's, and its conduction-band bottom 0.22 eV above r²SCAN's, whose gap is 1.04 eV with the supercell's settings. Unless it is said below, a deep level stays put while those edges move, so its depth changes by that edge's shift.", "The level (+2/0) takes more than one electron at once (negative U), and there the charge +1 lies 0.94 eV higher.", "At a charge of +2, its 2 nearest Ga (at first 2.31 Å away) move about 0.85 Å outwards, and its 2 nearest Ag (at first 2.52 Å away) move about 0.85 Å outwards. At a charge of 0, one Ag atom nearby moves 1.1 Å towards the site, and then has 1 Ag at 2.72 Å, 2 Se at 2.74 to 2.90 Å and 2 Ga at 2.83 to 2.88 Å, while one other Ag atom moves 1.0 Å towards the site. At a charge of −1, with one unpaired electron and 56% of the atoms' spin on two Ga and two Se, one Ag atom nearby moves 1.0 Å towards the site, and then has 1 Ag at 2.72 Å, 2 Ga at 2.74 to 2.87 Å and 2 Se at 2.75 to 2.93 Å, while one other Ag atom moves 1.0 Å towards the site.", "These energies put the crystal 2 meV per atom above its competing phases of other formulas, which is within the functional's error, so it is taken as level with them, which narrows the chemical potentials' range or fixes them.", "At a charge of −1 the defect can capture a hole from the valence-band top, which frees 1.44 eV. The atoms then move, by 4.5 amu^½ Å in mass-weighted distance, and give 0.23 eV to phonons, so the emission peaks at 1.21 eV. Of that relaxation, 0.06 eV is the correction for the cell's size, mostly for the ions' polarisation beyond it. The motion and its forces are only those within the cell. By the forces that set off that motion, the phonons' mean energy is 18 meV, and so the Huang–Rhys factor is 13. That makes the band 0.15 eV wide at half its height in the cold, and 0.26 eV at 300 K. The two states' parabolas cross 1.6 eV up, which is the classical barrier to capture without light. Any error in HSE06's gap passes into these energies. Stiff modes rule the phonons' mean energy, so the Huang–Rhys factor is a lower bound. In our tests in GaN, this method's emission peaks were 0.15 to 0.9 eV too low.", "These further numbers aren't settled. At a charge of +1 the search for a trapped electron found one that is bound by 0.27 eV, but only 25% of it lies on its leading atom. The distortion that traps the electron costs 0.48 eV, so that its light would peak at 0.89 eV.", "At a charge of −2, where it isn't stable, the last carriers may be the band's own, which only so small a cell holds near the defect. The level (0/−1) lies inside r²SCAN's own conduction band, and would leave the gap if it moved with that edge to HSE06's. Only the nearest neighbours are listed, so longer bonds may be left out."]}, "run_times": {"this_property": ["Our DFT code, r²SCAN single point (8 atoms, 60 k-points): 11 s on 4 vCPUs (AMD EPYC).", "Our DFT code, HSE06 single point with band energies (8 atoms, 75 k-points, bands at 1 k-point): 1.7 min on 16 vCPUs (AMD EPYC).", "Our DFT code, r²SCAN single point with band energies (8 atoms, 5×5×5 k-mesh, bands at 4 k-points): 20 s on 4 vCPUs (AMD EPYC).", "Our DFT code, r²SCAN DFPT Γ-point phonons, permittivity and Born charges with their ground state (8 atoms, 135 k-points, 594-point k-mesh for the density and further k-points of its own for the field's response): 5.2 min on 16 vCPUs (AMD EPYC).", "pydefect, finite-size charge corrections, 18 runs: 2 to 3 s each on 4 vCPUs, summing to 42 s.", "Its runs, timed or not, include those on the perfect crystal, and any on an element, but not those behind its hull of competing phases."]}}